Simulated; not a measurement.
{"formula": "Mg2GeSe4", "space_group": "Pnma", "property": "the gap in a hybrid made for molecules, with unscreened exchange at long range", "method": {"name": "a long-range corrected hybrid, starting from the crystal as relaxed in r²SCAN", "program": "dft", "settings": {"hybrid": "LC-wPBE"}, "run_in": "LC-ωPBE", "as_run": ["The DFT code calculated the crystal as relaxed in r²SCAN, with no atom moved, in LC-ωPBE, which has no exact exchange at short range and 100% at long range, on PBE."], "in_general": "CAM-B3LYP (Yanai et al., 2004) and LC-ωPBE (Vydrov and Scuseria, 2006) lack a crystal's screening. Spin–orbit coupling and zero-point motion are left out. Allowing for those, in our tests CAM-B3LYP's gaps were 1 to 3 eV too wide in semiconductors and main-group oxides, and LC-ωPBE's 4 to 5, reaching 5 and 7 with partly filled d shells. CAM-B3LYP was within about 1 eV in alkali halides and alkaline-earth fluorides. The DFT code gives the levels and the moments. Our own scripts find the band edges, taking levels between the k-mesh's points from a like hybrid of shorter range."}, "notes": ["The DFT code calculated the crystal as relaxed in r²SCAN, with no atom moved, in LC-ωPBE, which has no exact exchange at short range and 100% at long range, on PBE."], "values": {"band_gap_by_LC-ωPBE_in_eV": 7.09}, "structure": {"cell": {"a": 13.503, "b": 7.856, "c": 6.341}, "sites": [["Mg", "4a", 0, 0, 0], ["Mg", "4c", 0.2312, 0.25, 0.4968], ["Ge", "4c", 0.4116, 0.25, 0.9108], ["Se", "4c", 0.0709, 0.25, 0.748], ["Se", "4c", 0.4073, 0.25, 0.2787], ["Se", "8d", 0.168, 0.5157, 0.2458]], "relaxed_in": "r²SCAN", "starting_structure": "a calculated one from the Materials Project"}, "notes_on_the_results": {"notes": ["Band gap (LC-ωPBE): 7.09 eV, indirect, from Γ to a point near k = (0, 0, 0.33). The least direct gap is 7.25 eV, at a point near k = (0, 0, 0.3). r²SCAN's own gap is 1.87 eV, and its least direct gap is 2.02 eV. Here k is in the reciprocal axes of the conventional cell."]}, "run_times": {"this_calculation": ["LC-ωPBE single point (28 atoms, 18 k-points): 2.2 min on 32 vCPUs (AMD EPYC).", "The DFT code, double-range-separated hybrid single point with band energies (28 atoms, 18 k-points, bands at 7 k-points): 4.0 min on 32 vCPUs (AMD EPYC).", "Together these used 3.3 vCPU-hours."]}}